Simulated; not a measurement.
{"formula": "Na3AuO2", "space_group": "P4_2/mnm", "property": "spin–orbit splittings at the band edges", "method": {"name": "r²SCAN with spin–orbit coupling", "program": "dft", "known_error": "In our tests on 11 semiconductors with no atom heavier than tellurium, r²SCAN's split-off energies were typically 5% under the measured ones (in Carrier and Wei, arXiv:cond-mat/0403409), while its gaps are usually too narrow, and its spin splittings have had only one test against measurement (Sakano et al., arXiv:1205.3005)."}, "notes": ["The bands, and so the gap, were made self-consistent with spin–orbit coupling, with no atom moved.", "The crystal has an inversion, which with time reversal keeps every level twofold, so no band's spins are split.", "The remaining notes are on the crystal's structure and ground state.", "In our tests on compounds of Rh, Ir, Pd, Pt or Au with oxygen or a halogen, the gap in r²SCAN was typically 30 to 50% narrower than HSE06's, which may itself be too wide."], "structure": {"cell": {"a": 9.655, "c": 4.566}, "sites": [["Na", "4f", 0.1561, 0.1561, 0], ["Na", "8i", 0.1507, 0.4857, 0], ["Au", "4g", 0.1672, 0.8328, 0], ["O", "8i", 0.0167, 0.6898, 0]], "relaxed_in": "r²SCAN", "starting_structure": "a calculated one from the Materials Project"}, "values": {"r²SCAN_gap_without_the_coupling_eV": 2.05, "r²SCAN_gap_with_the_coupling_eV": 1.97, "valence_top_at": "Γ", "conduction_bottom_at": "Γ", "valence_spin_splitting_meV": 0, "valence_spin_splitting_coefficient_α_eV_Å": 0, "conduction_spin_splitting_meV": 0, "conduction_spin_splitting_coefficient_α_eV_Å": 0}, "ground_state": {"method": "r²SCAN", "program": "dft", "energy_above_hull_meV_per_atom": 0, "magnetic_order": "none"}, "notes_on_the_results": {"notes": ["Without the coupling, neither edge is a threefold level that lies clear of the other bands, so no split-off energy is given."]}, "run_times": {"this_property": ["r²SCAN+SOC single point with band energies (24 atoms, 24 k-points, with a search for the band edges over many further k-points): 23 s on 16 vCPUs (AMD EPYC)."]}}